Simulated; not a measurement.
{"formula": "CeO2", "space_group": "Fm-3m", "property": "a dopant's or impurity's charge states, levels and formation energy", "of": {"defect": "Ba on Ce's site"}, "series": ["Guests on Ce's site in CeO2 (Fm-3m)", "Ba on Ce's site in different crystals"], "results": {"r²SCAN": {"method": {"name": "r²SCAN supercell at one k-point, searched from several starting structures in PBEsol, corrected for its size, and set against HSE06's band edges, with the energies of the states that are stable or nearly so from a larger supercell of 117 atoms", "program": "VASP 6.6.1 for the supercells and the alignment of the band edges, and our DFT code for the host's permittivities, gap in HSE06 and competing phases, with our own scripts for the search, the relaxations and the size correction", "known_error": "As it's run here, against 16 measured levels of s and p elements on a site (12 in Si or Ge), this method was 0.09 eV off on average, or 7% of the gap (34% at worst), where guessing mid-gap is 31% off. That passed our mark. It gave no value for 2 more. The tests of the method as it's run here weren't blind: the calculation, and our rules for which values count, were refined after results on those cases had been seen, though nothing was fitted to them. Formation energies were checked only for 8 interstitial 3d metals in Si, and were 0.43 eV (16%) from measured ones on average, and mostly too low.", "formation_energies": "They are VASP's, all shifted by under 0.01 eV, which is our DFT code's difference from it on single points at a charge of −2, each with its own elements. That is because VASP's PAW files here are lighter."}, "values": {"host_band_gap_in_HSE06_eV": 3.63, "stable_charges": [2, 0, -2], "transition_levels": [{"charges": "+2/0", "above_valence_band_eV": 0.93, "below_conduction_band_eV": 2.7}, {"charges": "0/-2", "above_valence_band_eV": 1.1, "below_conduction_band_eV": 2.53}], "formation_energy_with_fermi_level_at_valence_band_top_eV": {"+2": 1.69, "+1": 2.84, "0": 3.55, "-1": 5.03, "-2": 5.75}, "formation_energy_with_fermi_level_in_mid_gap_eV": 2.12, "growth_for_these_energies": {"favours_the_defect": "most", "chemical_potentials_from_elements_at_0_K_eV": {"Ba": -4.87, "Ce": -8.97}, "in_equilibrium_with": ["O₂ gas at 1000 K and 1 bar", "solid BaCeO₃ from the Materials Project"]}, "further_charges_may_be_stable": true}, "bader_charges": {"method": "Bader's partition of r²SCAN's density in our DFT code, on VASP's structures and spins, in units of e. They are usually much smaller than formal charges.", "by_the_cell's_charge": {"+2": {"guest": 1.59, "atom_that_it_replaces": 2.41, "nearest_neighbours": [{"element": "O", "count": 8, "mean_charge": -1.06, "in_the_perfect_crystal": -1.2}]}, "0": {"guest": 1.56, "atom_that_it_replaces": 2.41, "nearest_neighbours": [{"element": "O", "count": 8, "mean_charge": -1.14, "in_the_perfect_crystal": -1.2}]}, "−2": {"guest": 1.53, "atom_that_it_replaces": 2.41, "nearest_neighbours": [{"element": "O", "count": 8, "mean_charge": -1.22, "in_the_perfect_crystal": -1.2}]}}}, "second_code": {"method": "Our DFT code repeated the stable states in r²SCAN as single points on VASP's structures and spins, with its own PAW files and its own energies of the elements. It then searched each for a lower electronic state, with the spin free and the atoms held. The structures, the band edges, any change in a larger supercell and any hydrogen-like estimate are taken from the first calculation, so those aren't checked.", "levels_above_valence_band": {"(+2/0)": {"VASP_eV": 0.93, "dft_eV": 0.96, "difference_as_percent_of_the_gap": 0.9}, "(0/−2)": {"VASP_eV": 1.1, "dft_eV": 1.11, "difference_as_percent_of_the_gap": 0.3}}, "formation_energy_from_the_elements_in_mid_gap": {"VASP_eV": 6.24, "dft_eV": 6.23, "difference_as_percent": 0.0}, "search_by_charge": {"+2": "It found no state more than 0.05 eV lower.", "0": "It found no state more than 0.05 eV lower.", "−2": "It found no state more than 0.05 eV lower."}}}, "HSE06": {"method": {"name": "HSE06 supercell at one k-point, with the atoms relaxed from where r²SCAN left them after a search in PBEsol, and corrected for its size, with r²SCAN's changes of energy in a larger supercell of 117 atoms", "program": "Our DFT code, after the semilocal runs in VASP 6.6.1, with our own scripts for the search, the relaxations and the size correction", "known_error": "As it's run here, against 18 measured levels of s and p elements on a site (13 in Si or Ge), this method was 0.08 eV off on average, or 9% of the gap (36% at worst), and mostly too high, where guessing mid-gap is 32% off. That passed our mark. The tests of the method as it's run here weren't blind: the calculation, and our rules for which values count, were refined after results on those cases had been seen, though nothing was fitted to them."}, "values": {"host_band_gap_eV": 3.63, "stable_charges": [2, 0, -2], "transition_levels": [{"charges": "+2/0", "above_valence_band_eV": 1.2, "below_conduction_band_eV": 2.43}, {"charges": "0/-2", "above_valence_band_eV": 1.39, "below_conduction_band_eV": 2.24}], "further_charges_may_be_stable": true}}, "DD-RSH-CAM": {"method": {"name": "DD-RSH-CAM supercell at one k-point, with the atoms relaxed from where r²SCAN left them after a search in PBEsol, and corrected for its size, with r²SCAN's changes of energy in a larger supercell of 117 atoms", "program": "Our DFT code, after the semilocal runs in VASP 6.6.1, with our own scripts for the search, the relaxations and the size correction", "known_error": "As it's run here, against 16 measured levels of s and p elements on a site (13 in Si or Ge), this method was 0.10 eV off on average, or 10% of the gap (42% at worst), and mostly too high, where guessing mid-gap is 31% off. That passed our mark. It gave no value for 2 more. The tests of the method as it's run here weren't blind: the calculation, and our rules for which values count, were refined after results on those cases had been seen, though nothing was fitted to them."}, "values": {"host_band_gap_eV": 5.13, "stable_charges": [2, 0, -2], "transition_levels": [{"charges": "+2/0", "above_valence_band_eV": 1.6, "below_conduction_band_eV": 3.53}, {"charges": "0/-2", "above_valence_band_eV": 1.82, "below_conduction_band_eV": 3.31}], "further_charges_may_be_stable": true}}}, "formation_energy_from_the_elements_in_mid_gap": {"about": "The guest comes from its element at 0 K, and any atom that it replaces returns to its own, so no compound limits their chemical potentials. The Fermi level is in the middle of HSE06's gap, and each method has its own lowest charge there. The elements have r²SCAN's structures and magnetic orders in each method, but for weak moments and moves worth under 0.05 eV, and any change that r²SCAN found in a larger supercell is added in each. Unless it's noted otherwise, the r²SCAN and rev-vdW-DF2 values are VASP's, shifted by our DFT code's difference from it on single points in r²SCAN. The HSE06 value comes from the same code and supercells as its levels, with no dispersion forces. The rev-vdW-DF2 value comes from single points in VASP on r²SCAN's structures and spins, at each charge within 0.5 eV of the lowest in r²SCAN. HSE06's and rev-vdW-DF2's formation energies haven't been checked against measurements. HSE06's value rests on elemental Ce, and a hybrid is poorly suited to a metal with partly filled d bands.", "r²SCAN": {"program": "VASP, shifted towards our DFT code", "charge": -2, "energy_eV": 6.23}, "HSE06": {"program": "our DFT code", "charge": -2, "energy_eV": 6.79, "by_charge_with_fermi_level_at_valence_band_top_eV": {"+2": 5.25, "0": 7.64, "−2": 10.42}}, "rev-vdW-DF2": {"program": "VASP, shifted towards our DFT code", "charge": -2, "energy_eV": 5.57}, "agreement": {"on_the_sign": "they agree", "spread_eV": 1.22, "spread_as_percent_of_the_mean_size": 20}}, "explaining_quantities": {"about": "These are for the first supercell, and the charges that came out stable, except those whose energy is only an estimate. Each functional relaxes from the last one's structure, and stops once it's predicted to gain under 8 meV more (16 in r²SCAN, after its first step), so distances may be a few hundredths of an Å off its own minimum, or still the last one's. One k-point can split bonds that should be equal, by as much as 6% for a soft centre in a narrow gap, and so a splitting of that size doesn't show a real distortion. A guest's move off its site may be false too. Orbitals are Kohn–Sham ones at the supercell's one k-point, which misses the band edges, and count from that functional's own valence-band top with no correction for the cell's charge, so they aren't transition levels. The nearest atoms needn't all be bonded.", "host_band_edges_on_r²SCAN's_structure_with_the_mean_potentials_aligned": {"r²SCAN": {"valence_band_top_eV": 0.0, "conduction_band_bottom_eV": 2.16}, "HSE06": {"valence_band_top_eV": -0.56, "conduction_band_bottom_eV": 3.07}}, "host_static_permittivity_in_r²SCAN_principal_values": [28.2, 28.2, 28.2], "r²SCAN": {"moments_and_shares": "within VASP's atomic spheres", "nearest_atoms_of_the_replaced_atom_Å": {"O": [2.35, 2.35, 2.35, 2.35, 2.35, 2.35, 2.35, 2.35]}, "by_charge": {"+2": {"nearest_atoms_Å": {"O": [2.58, 2.59, 2.59, 2.59, 2.59, 2.76, 2.79]}, "guest_off_its_site_Å": 0.09, "largest_move_of_a_host_atom_Å": 1.48, "the_cell's_moment_μB": 0, "highest_filled_orbital": {"eV": 0.1, "percent_on_the_guest": 0}, "lowest_empty_orbital": {"eV": 2.24, "percent_on_the_guest": 0}}, "0": {"nearest_atoms_Å": {"O": [2.54, 2.58, 2.59, 2.59, 2.6, 2.6, 2.67]}, "guest_off_its_site_Å": 0.14, "largest_move_of_a_host_atom_Å": 1.26, "the_cell's_moment_μB": 0, "highest_filled_orbital": {"eV": -0.05, "percent_on_the_guest": 1}, "lowest_empty_orbital": {"eV": 2.27, "percent_on_the_guest": 0}}, "-2": {"no_atom_moved_in_this_functional": true, "nearest_atoms_Å": {"O": [2.57, 2.57, 2.57, 2.57, 2.57, 2.57, 2.57, 2.57]}, "guest_off_its_site_Å": 0.0, "largest_move_of_a_host_atom_Å": 0.22, "the_cell's_moment_μB": 0, "highest_filled_orbital": {"eV": -0.1, "percent_on_the_guest": 3}, "lowest_empty_orbital": {"eV": 2.26, "percent_on_the_guest": 0}}}}, "HSE06": {"moments_and_shares": "Hirshfeld's and Voronoi's, in our DFT code", "nearest_atoms_of_the_replaced_atom_Å": {"O": [2.35, 2.35, 2.35, 2.35, 2.35, 2.35, 2.35, 2.35]}, "by_charge": {"+2": {"nearest_atoms_Å": {"O": [2.58, 2.6, 2.6, 2.6, 2.62, 2.79, 2.8]}, "guest_off_its_site_Å": 0.07, "largest_move_of_a_host_atom_Å": 1.44, "the_cell's_moment_μB": 0, "highest_filled_orbital": {"eV": 0.09, "percent_on_the_guest": 0}, "lowest_empty_orbital": {"eV": 3.78, "percent_on_the_guest": 0}}, "0": {"nearest_atoms_Å": {"O": [2.57, 2.57, 2.6, 2.6, 2.6, 2.61, 2.71]}, "guest_off_its_site_Å": 0.12, "largest_move_of_a_host_atom_Å": 1.27, "the_cell's_moment_μB": 0, "highest_filled_orbital": {"eV": -0.06, "percent_on_the_guest": 0}, "lowest_empty_orbital": {"eV": 3.78, "percent_on_the_guest": 0}}, "-2": {"nearest_atoms_Å": {"O": [2.59, 2.59, 2.59, 2.59, 2.59, 2.59, 2.59, 2.59]}, "guest_off_its_site_Å": 0.0, "largest_move_of_a_host_atom_Å": 0.23, "the_cell's_moment_μB": 0, "highest_filled_orbital": {"eV": -0.16, "percent_on_the_guest": 3}, "lowest_empty_orbital": {"eV": 3.73, "percent_on_the_guest": 0}}}}, "DD-RSH-CAM": {"moments_and_shares": "Hirshfeld's and Voronoi's, in our DFT code", "nearest_atoms_of_the_replaced_atom_Å": {"O": [2.35, 2.35, 2.35, 2.35, 2.35, 2.35, 2.35, 2.35]}, "by_charge": {"+2": {"nearest_atoms_Å": {"O": [2.58, 2.61, 2.61, 2.62, 2.63, 2.81, 2.82]}, "guest_off_its_site_Å": 0.06, "largest_move_of_a_host_atom_Å": 1.44, "the_cell's_moment_μB": 0, "highest_filled_orbital": {"eV": 0.04, "percent_on_the_guest": 0}, "lowest_empty_orbital": {"eV": 5.28, "percent_on_the_guest": 0}}, "0": {"nearest_atoms_Å": {"O": [2.58, 2.59, 2.6, 2.6, 2.61, 2.62, 2.74]}, "guest_off_its_site_Å": 0.12, "largest_move_of_a_host_atom_Å": 1.28, "the_cell's_moment_μB": 0, "highest_filled_orbital": {"eV": -0.1, "percent_on_the_guest": 1}, "lowest_empty_orbital": {"eV": 5.24, "percent_on_the_guest": 1}}, "-2": {"nearest_atoms_Å": {"O": [2.59, 2.59, 2.59, 2.59, 2.59, 2.59, 2.59, 2.59]}, "guest_off_its_site_Å": 0.0, "largest_move_of_a_host_atom_Å": 0.23, "the_cell's_moment_μB": 0, "highest_filled_orbital": {"eV": -0.16, "percent_on_the_guest": 3}, "lowest_empty_orbital": {"eV": 5.17, "percent_on_the_guest": 1}}}}}, "structure": {"host": {"relaxed_in": "r²SCAN", "relaxed_by": "our DFT code", "cell": {"a": 5.438}, "sites": [["Ce", "4a", 0, 0, 0], ["O", "8c", 0.25, 0.25, 0.25]], "starting_structure": "a measured one from the Crystallography Open Database"}, "defect_in_r²SCAN": {"supercell_vectors_Å": [[-2.719, 5.438, 8.156], [8.156, 5.438, 2.719], [-8.156, 5.438, -2.719]], "the_16_nearest_atoms_from_the_guest_by_charge_Å": {"+2": [["O", 1.47, -1.48, -1.48], ["O", -1.52, 1.44, 1.51], ["O", -1.43, 1.49, -1.55], ["O", 1.55, -1.47, 1.47], ["O", 1.5, 1.41, -1.58], ["O", -1.56, -1.39, -1.54], ["O", -1.0, -2.42, 0.88], ["O", 0.75, 2.59, 0.72], ["Ce", -0.05, -2.67, -2.7], ["Ce", -2.66, 2.73, -0.09], ["Ce", 2.73, -2.75, -0.07], ["Ce", 2.74, -0.02, -2.76], ["Ce", -2.72, 0.06, -2.81], ["Ce", -2.79, 0.09, 2.74], ["Ce", 2.81, -0.14, 2.73], ["Ce", 0.02, 2.72, -2.83]], "0": [["O", 1.45, 1.44, 1.52], ["O", -1.52, -1.51, -1.4], ["O", -1.45, -1.49, 1.53], ["O", -1.6, 1.51, -1.36], ["O", -1.53, 1.4, 1.56], ["O", 1.48, -1.64, -1.36], ["O", 1.4, -1.5, 1.59], ["O", 0.88, 0.87, -2.37], ["Ce", -2.75, -0.04, -2.62], ["Ce", -0.06, -2.8, -2.61], ["Ce", -0.08, 2.62, 2.8], ["Ce", 2.66, -0.06, 2.82], ["Ce", -2.74, -2.75, 0.14], ["Ce", 2.74, 2.75, 0.23], ["Ce", 2.84, -0.28, -2.65], ["Ce", -2.82, 2.68, 0.1]], "-2": [["O", 1.48, 1.48, 1.49], ["O", 1.49, 1.47, -1.48], ["O", 1.48, -1.47, 1.49], ["O", -1.49, -1.47, 1.48], ["O", 1.49, -1.48, -1.48], ["O", -1.48, 1.47, -1.49], ["O", -1.48, -1.48, -1.49], ["O", -1.49, 1.48, 1.48], ["Ce", 2.72, 0.0, 2.73], ["Ce", 2.73, 0.0, -2.72], ["Ce", -2.72, 0.0, -2.73], ["Ce", -2.73, 0.0, 2.72], ["Ce", -0.01, 2.73, 2.73], ["Ce", 2.73, 2.73, 0.01], ["Ce", -2.73, -2.73, -0.01], ["Ce", -0.01, -2.73, 2.73]]}}}, "notes": {"on all the methods": ["Charges from +2 to −2 were calculated, in a supercell of 60 atoms whose images lie 10.2 Å apart. There, at one mean-value k-point, away from Γ, VASP relaxed 95 defect structures with PBEsol, and then, with r²SCAN, the best at each charge that the defect held. A relaxation stops, often at its first step in the second functional, once it is predicted to gain under 4 meV more in the first or 8 meV in the second (16 after its first step), and that gain is counted. One that runs out of steps may have up to 50 meV left. The size correction (after Kumagai and Oba) uses a static permittivity of 28. Of the structures in PBEsol, 68 began from random distortions, at charges of +2, +1, 0, −1 and −2, and 28 of these came to no usable end. An earlier best structure at each such charge was also relaxed further in PBEsol, towards a tolerance of 0.2 meV. Where PBEsol left other forms near the best there, the lowest few were relaxed in r²SCAN too. That stage, with its finds carried to nearby charges, lowered the first supercell's own state by 2.90 eV at +2, 0.70 eV at +1 and 0.95 eV at 0.", "Much of the conduction-band bottom lies on Ce, whose 4f levels r²SCAN misplaces, so the defect's levels are less sure than usual.", "The search didn't go past a charge of +2, at which two O are bonded to each other. Such a state can often take a further hole, so a higher charge may be stable.", "This Ba has no valence electron left to give once the defect's charge is −2, so at 0 and +2 the further holes are on the host's atoms.", "Only the nearest neighbours are listed, so longer bonds may be left out.", "Every value leaves out spin–orbit coupling, which in r²SCAN narrows the host's gap by 0.07 eV (3%).", "The host was relaxed with its symmetry kept. On a coarser k-mesh that both codes took, VASP's gap with the supercell's PAW files differs from our DFT code's in HSE06 by −0.149 eV (−4.1%), and in DD-RSH-CAM by −0.248 eV (−4.8%). The conduction-band bottom is set by our DFT code's gap, so depths below it from VASP's cells would change by as much against VASP's own.", "DD-RSH-CAM's share of exact exchange comes from the electronic permittivity in r²SCAN, and wasn't made self-consistent. Fitted to the screening in the random-phase approximation on r²SCAN's bands, its inverse range is 1.46 Å⁻¹.", "The search can still miss a lower structure. In 91 settled defects of a random sample, twelve further random starting structures at each charge that they held lowered the least energy at some Fermi level by over 0.1 eV in 11, in r²SCAN's first supercell. The median of those falls was 0.4 eV (17% of the gap), and the largest 1.9 eV. Counting unstable charges too, 27 of 424 states fell by over 0.1 eV. This record's search had one more round than was tested there, and how often that still misses a structure wasn't measured.", "To scale any error here, 0.1 eV is 2.8% of this crystal's gap in HSE06. The tests and other runs of ours that the methods' notes cite mostly used earlier builds of the programs."], "on r²SCAN": ["Aligned by the mean electrostatic potential, HSE06's valence-band top lies 0.56 eV below r²SCAN's, and its conduction-band bottom 0.91 eV above r²SCAN's, whose gap is 2.16 eV with the supercell's settings. Unless it is said below, a deep level stays put while those edges move, so its depth changes by that edge's shift.", "With r²SCAN, VASP also relaxed the states that are stable or nearly so in a larger supercell, of 117 atoms whose images lie 12.8 Å apart, and corrected them likewise. That changed their energies by +0.15 eV at +2, −0.03 eV at +1, −0.02 eV at 0, −0.08 eV at −1 and −0.02 eV at −2. The results include those changes, while the structures and the relaxation that follows a capture are the first cell's. Any other charge takes the change of the nearest one that was repeated. Counting from the valence-band top, the first cell alone gave (+2/0) at 1.02 eV; (0/−2) at 1.10 eV.", "The level (+2/0) takes more than one electron at once (negative U), and there the charge +1 lies 0.21 eV higher. The level (0/−2) takes more than one electron at once (negative U), and there the charge −1 lies 0.37 eV higher.", "At a charge of −2, it has 8 O at 2.57 Å, where Ce had 8 O at 2.35 Å. At a charge of 0, it has 8 O at 2.54 to 2.67 Å, where Ce had 8 O at 2.35 Å, and one O atom has moved 1.3 Å off its site, and two O have formed a bond of 1.47 Å.", "At a charge of 0 the defect can capture an electron from the conduction-band bottom, which frees 2.15 eV. Its luminescence isn't settled, since with the atoms held the charge of −1 didn't stay on the defect, so these numbers are only for information. The atoms then move, by 7.6 amu^½ Å in mass-weighted distance, and give 1.45 eV to phonons, so the emission peaks at 0.71 eV. Of that relaxation, 0.05 eV is the correction for the cell's size, mostly for the ions' polarisation beyond it. The motion and its forces are only those within the cell. By the forces that set off that motion, the phonons' mean energy is 6 meV, and so the Huang–Rhys factor is 224. That makes the band 0.23 eV wide at half its height in the cold, and 0.65 eV at 300 K. The two states' parabolas cross 0.09 eV up, which is the classical barrier to capture without light. Any error in HSE06's gap passes into these energies. This capture is at the level (0/−1), 1.47 eV above the valence-band top and 2.15 eV below the conduction-band bottom. That isn't among the levels above, since the state at a charge of −1 misses being stable by 0.37 eV where it comes nearest. In that state, with one unpaired electron and 44% of the atoms' spin on two O, it has 8 O at 2.50 to 2.58 Å, where Ce had 8 O at 2.35 Å.", "O₂ is taken as no richer than at 1000 K and 1 bar, and all else is at 0 K. With the Fermi level less than 0.75 eV below the conduction-band bottom its energy is below zero, so it would form until it had pushed the Fermi level back.", "HSE06 often makes so wide a gap too narrow, by a few tenths of an eV or, in the widest, by over 2 eV, so levels may lie further from one edge or both than is given, and one just inside the true gap may be missed. The edges' error also passes into the formation energies of charged states, and of those with a shallow or localised carrier.", "At a charge of +2, some of the holes are in a bond between the host's own O atoms. In r²SCAN the lowest such bond that we found in the perfect crystal, calculated likewise, has its own level (+2/0) 0.62 eV above the valence-band top. To move two of the defect's holes into one far away would cost 0.63 eV at +2. The perfect crystal wasn't tried with several such bonds, which may attract each other, so a level at which a second one forms may still be the host's.", "The chemical potentials rest on energies at 0 K in r²SCAN, by our DFT code, of the elements, the host and any competing phases, each relaxed within its symmetry and searched for lower magnetic states in small cells. Those phases were picked from lists of known and predicted crystals by earlier calculations and learned potentials' estimates, so one may have been missed. Unmeasured cells that seem to be only the host with a little of the guest weren't counted.", "Between the charges +2 and 0 this Ba's Bader charge changes by only 0.03 e, so the carriers that make that difference probably lie mostly on the host's atoms.", "Between the charges 0 and −2 this Ba's Bader charge changes by only 0.03 e, so the carriers that make that difference probably lie mostly on the host's atoms."], "on HSE06": ["Our DFT code then relaxed the perfect cell and six of the defect's structures in HSE06, on the same lattice. The perfect cell's atoms hardly moved. The valence-band top is the perfect cell's highest level, moved by HSE06's step from its k-point to the true top, and the gap of 3.6 eV is HSE06's by our DFT code.", "At each structure's end our DFT code searched for a lower electronic state, with the net spin free. The atoms were held in that search, so it can miss a state that is lower only once they have moved. For the states that count it found none more than 0.03 eV lower.", "With r²SCAN, VASP also relaxed the states that are stable or nearly so in a larger supercell, of 117 atoms whose images lie 12.8 Å apart, and corrected them likewise. That changed their energies by +0.15 eV at +2, −0.03 eV at +1, −0.02 eV at 0, −0.08 eV at −1 and −0.02 eV at −2. HSE06 wasn't run in that cell, and its energies at those charges are given the same changes. Any other charge takes the change of the nearest one that was repeated.", "As the Fermi level rises through the gap, the defect's charge goes from +2 to 0, then −2. (+2/0) lies 1.20 eV above the valence-band top and 2.43 eV below the conduction-band bottom. It takes more than one electron at once (negative U), and there the charge +1 lies 0.32 eV higher. (0/−2) lies 1.39 eV above the valence-band top and 2.24 eV below the conduction-band bottom. It takes more than one electron at once (negative U), and there the charge −1 lies 0.68 eV higher.", "Counting from the valence-band top, the study from r²SCAN's energies, in the same gap, has (+2/0) at 0.93 eV; (0/−2) at 1.10 eV.", "At a charge of −2, it has 8 O at 2.59 Å, where Ce had 8 O at 2.35 Å.", "The defect's own relaxation in HSE06 gained 0.08 eV at +2, 0.16 eV at +1, 0.07 eV at 0, 0.07 eV at −1 and 0.01 eV at −2.", "The following capture's numbers are only for information, and aren't settled, since one of its two states isn't counted as stable. At a charge of +2 the defect can capture an electron from the conduction-band bottom, which frees 2.11 eV. The atoms then move, by 10.2 amu^½ Å in mass-weighted distance, and give 1.63 eV to phonons, so the emission peaks at 0.48 eV. By the forces that set off that motion, the phonons' mean energy is 27 meV, and so the Huang–Rhys factor is 61. That makes the band 0.49 eV wide at half its height in the cold, and 0.71 eV at 300 K. The two states' parabolas cross 0.04 eV up, which is the classical barrier to capture without light. Any error in HSE06's gap passes into these energies. The two charges' structures weren't found in matching places and orientations, and copies that are alike in the crystal can differ in energy in this supercell at its one k-point. So the final state was relaxed again from its copy nearest the initial structure, and ended 0.10 eV higher. The relaxation above is to the state as first found, and is unsure by at least that difference, which is 6% of it. This capture is at the level (+2/+1), 1.52 eV above the valence-band top and 2.11 eV below the conduction-band bottom. That isn't among the levels above, since the state at a charge of +1 misses being stable by 0.32 eV where it comes nearest. In that state, with one unpaired electron and 87% of the atoms' spin on two O, it has 8 O at 2.54 to 2.75 Å, where Ce had 8 O at 2.35 Å, and 2 O atoms have moved 0.6 to 0.8 Å off their sites, and two O have formed a bond of 1.31 Å.", "HSE06 often makes so wide a gap too narrow, by a few tenths of an eV or, in the widest, by over 2 eV, so levels may lie further from one edge or both than is given, and one just inside the true gap may be missed.", "At a charge of +2, some of the holes are in a bond between the host's own O atoms. In HSE06 the lowest such bond that we found in the perfect crystal, calculated likewise, has its own level (+2/0) 0.94 eV above the valence-band top. To move two of the defect's holes into one far away would cost 0.50 eV at +2. The perfect crystal wasn't tried with several such bonds, which may attract each other, so a level at which a second one forms may still be the host's."], "on DD-RSH-CAM": ["Our DFT code then relaxed the perfect cell and six of the defect's structures in DD-RSH-CAM, on the same lattice. The perfect cell's atoms hardly moved. The valence-band top is the perfect cell's highest level, moved by DD-RSH-CAM's step from its k-point to the true top, and the gap of 5.1 eV is DD-RSH-CAM's by our DFT code. DD-RSH-CAM's share of exact exchange falls from 100% at short range to 15% at long range, which is the inverse of the crystal's electronic permittivity, and is half way between at 0.3 Å. Where a band edge is made of f levels, DD-RSH-CAM's gap can be far too wide. In our tests of CeO₂ and ThO₂, whose f shells are empty, it is 5.0 and 7.3 eV, where HSE06 gives 3.6 and 6.1.", "At each structure's end our DFT code searched for a lower electronic state, with the net spin free. The atoms were held in that search, so it can miss a state that is lower only once they have moved. For the states that count it found none more than 0.03 eV lower.", "With r²SCAN, VASP also relaxed the states that are stable or nearly so in a larger supercell, of 117 atoms whose images lie 12.8 Å apart, and corrected them likewise. That changed their energies by +0.15 eV at +2, −0.03 eV at +1, −0.02 eV at 0, −0.08 eV at −1 and −0.02 eV at −2. DD-RSH-CAM wasn't run in that cell, and its energies at those charges are given the same changes. Any other charge takes the change of the nearest one that was repeated.", "As the Fermi level rises through the gap, the defect's charge goes from +2 to 0, then −2. (+2/0) lies 1.60 eV above the valence-band top and 3.53 eV below the conduction-band bottom. It takes more than one electron at once (negative U), and there the charge +1 lies 0.31 eV higher. (0/−2) lies 1.82 eV above the valence-band top and 3.31 eV below the conduction-band bottom. It takes more than one electron at once (negative U), and there the charge −1 lies 0.53 eV higher.", "Counting from the valence-band top, the study from r²SCAN's energies, in HSE06's gap of 3.6 eV, has (+2/0) at 0.93 eV; (0/−2) at 1.10 eV. That puts (+2/0) 2.70 eV and (0/−2) 2.53 eV below HSE06's conduction-band bottom.", "At a charge of −2, it has 8 O at 2.59 Å, where Ce had 8 O at 2.35 Å.", "The defect's own relaxation in DD-RSH-CAM gained 0.17 eV at +2, 0.28 eV at +1, 0.13 eV at 0, 0.14 eV at −1 and 0.03 eV at −2.", "The following capture's numbers are only for information, and aren't settled, since one of its two states isn't counted as stable. At a charge of +2 the defect can capture an electron from the conduction-band bottom, which frees 3.22 eV. The atoms then move, by 10.3 amu^½ Å in mass-weighted distance, and give 1.76 eV to phonons, so the emission peaks at 1.47 eV. By the forces that set off that motion, the phonons' mean energy is 43 meV, and so the Huang–Rhys factor is 41. That makes the band 0.65 eV wide at half its height in the cold, and 0.78 eV at 300 K. The two states' parabolas cross 0.31 eV up, which is the classical barrier to capture without light. Any error in DD-RSH-CAM's gap passes into these energies. The two charges' structures weren't found in matching places and orientations, and copies that are alike in the crystal can differ in energy in this supercell at its one k-point. So the final state was relaxed again from its copy nearest the initial structure, and ended 0.12 eV higher. The relaxation above is to the state as first found, and is unsure by at least that difference, which is 7% of it. This capture is at the level (+2/+1), 1.91 eV above the valence-band top and 3.22 eV below the conduction-band bottom. That isn't among the levels above, since the state at a charge of +1 misses being stable by 0.31 eV where it comes nearest. In that state, with one unpaired electron and 90% of the atoms' spin on two O, it has 8 O at 2.54 to 2.76 Å, where Ce had 8 O at 2.35 Å, and one O atom has moved 0.8 Å off its site, and two O have formed a bond of 1.29 Å.", "At a charge of +2, some of the holes are in a bond between the host's own O atoms. In DD-RSH-CAM the lowest such bond that we found in the perfect crystal, calculated likewise, has its own level (+2/0) 1.36 eV above the valence-band top. To move two of the defect's holes into one far away would cost 0.49 eV at +2. The perfect crystal wasn't tried with several such bonds, which may attract each other, so a level at which a second one forms may still be the host's."]}, "run_times": ["HSE06 single point, with a search for lower states, in our DFT code, 2 runs (60 atoms): 368 to 3,258 s each on 8 vCPUs (AMD EPYC, Intel Xeon).", "HSE06 relaxation, with a search for lower states, in our DFT code, 3 runs (60 atoms): 157 to 1,761 s each on 8 vCPUs (AMD EPYC, Intel Xeon).", "HSE06 band edges of the host in our DFT code (3 atoms): 9 s on 16 vCPUs (AMD EPYC).", "HSE06 relaxation, with a search for lower states, in our DFT code, 2 runs (60 atoms): 25 to 35 s each on one H100.", "HSE06 relaxation, with a search for lower states, in our DFT code, 3 runs (60 atoms): 24 to 44 s each on one H200.", "DD-RSH-CAM single point, with a search for lower states, in our DFT code, 2 runs (60 atoms): 804 to 5,075 s each on 8 vCPUs (AMD EPYC, Intel Xeon).", "DD-RSH-CAM relaxation, with a search for lower states, in our DFT code, 3 runs (60 atoms): 226 to 2,622 s each on 8 vCPUs (AMD EPYC, Intel Xeon).", "DD-RSH-CAM band edges of the host in our DFT code (3 atoms): 10 s on 16 vCPUs (AMD EPYC).", "DD-RSH-CAM relaxation, with a search for lower states, in our DFT code, 2 runs (60 atoms): 38 to 62 s each on one H100.", "DD-RSH-CAM relaxation, with a search for lower states, in our DFT code, 3 runs (60 atoms): 35 to 76 s each on one H200.", "HSE06 single point of a reference in our DFT code, 2 runs (1 atoms): 19 to 25 s each on 8 vCPUs (AMD EPYC).", "r²SCAN single point, with a search for lower states, in our DFT code, 4 runs (60 atoms): 35 to 153 s each on 8 vCPUs (AMD EPYC, Intel Xeon).", "r²SCAN single point of a reference in our DFT code, 2 runs (1 atoms): 2 to 3 s each on 8 vCPUs (AMD EPYC)."]}